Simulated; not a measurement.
{"step": "MoO(OH)Br2* → MoO2Br2* + H*", "face": "Mo(321)", "about": "Part of a network of reactions for the thermal atomic layer deposition of Mo on itself. The slab was cut from the crystal at rev-vdW-DF2's lattice (a = 3.149 Å), and is 8.2 Å thick, with its lowest 45% of atoms held. It has narrow (110) terraces, between close-packed steps. In rev-vdW-DF2's tests of this slab with Cl, CO and an adatom, a finer k-mesh than the energies' moved an energy of adsorption by up to 0.02 eV (0.9%), a wider cell (where the site was the same) by 0.010 eV (0.5%), and more held layers by 0.007 eV (0.4%), where the percentages are of those energies' mean size.", "method": "Plane-wave PAW DFT in our DFT code. rev-vdW-DF2 made the structures and vibrations, from starts that learned potentials proposed, and r²SCAN+rVV10, optB88-vdW and RPBE are single points on those structures. optB88-vdW is close kin to rev-vdW-DF2, so their agreement shows little, and RPBE has no dispersion, so it binds large fragments too weakly. A star marks what is adsorbed. Each fragment is alone in its cell on a clean face, where a film that grows is crowded and rough. Energies are electronic, with no zero-point energy unless they say so. The slab is Mo66, with its lowest 30 atoms held, in a cell of 1.11 nm² by 25 Å, with a dipole correction. Its k-mesh is 2×2 shifted for structures and 3×3 for energies, which are extrapolated from a Gaussian smearing of 0.2 eV. Each energy had a search for lower electronic states. rev-vdW-DF2's also tested for a magnet, and the other methods have spin only where it found one. Wavenumbers are with the slab held still, so by the reduced mass the stretch of a bond to one of its atoms is too low, by up to about half where that atom is much the lighter. Reactants and products are each at their lowest found, and apart, from runs that aren't among those timed here. For a metal complex that any cycle doses, a whole silane, H2, O2, O3 and N2O, that is only among the forms in which it lands from the gas. Atoms count as bonded within 1.22 times the sum of their covalent radii plus 0.1 Å, and hollows of different stacking aren't told apart.", "search": "The learned potential PET-MAD began 18 scans and 40 guesses with the bonds half made, and refined the lowest, which it also tried at 24 other places. Another learned potential climbed from 32 copies of the lowest tops. DFT tried 3 of the lowest paths, and a lower one may exist. Moves between sites and conformers are taken to be faster than the step. One calculator jumped between all these structures, which is the likely cause of any warning on its trajectory's energy.", "known_errors": ["Against 15 barriers of small molecules on Ru, Rh, Ir and NiAl, derived from measurements (three are those of functionals that match molecular beams, one of them RPBE), the mean absolute error was 0.41 eV (46% of the mean size) in rev-vdW-DF2, 0.50 (55%) in r²SCAN+rVV10, 0.35 (39%) in optB88-vdW and 0.16 (18%) in RPBE. On average rev-vdW-DF2 put the 7 from the gas 0.56 eV (77%) too low, the 5 splittings on the surface 0.29 eV (31%) too low and the 3 recombinations 0.28 eV (22%) too high. In rev-vdW-DF2, 29 differences between them of over 0.2 eV (0.87 on average) were 58% off, and 86% had the right sign. So rev-vdW-DF2 missed our pass mark (0.2 eV and 25%, with differences under 50% off and 85% right in sign). RPBE met it. Trends between faces are barely tested. No measured case had a halogen, a precursor or a large ligand, or was on Mo or a silicide.", "In all 26 whole reactions that were checked against tabulated enthalpies (of metal halides, carbonyls and RuO₄), all four methods put the way from the gaseous precursor to the film too far uphill, by a mean 1.6 to 1.9 eV a molecule (47% to 57% of the mean size). Their spread doesn't show this error, and how it's shared among the steps is unknown.", "A random 162 steps were searched again on PET-MAD alone, about three times as hard and from another seed. In rev-vdW-DF2 its top was over 0.1 eV lower (about 14% of a typical barrier) in 24, and that much higher in 11. Only 10 of the lower ones were converged saddles that lead to the products, and those were at most 0.5 eV lower.", "As a test of the program alone, VASP made r²SCAN+rVV10 single points on the same structures for 1099 steps of smaller fragments without spin. Its barriers differed from our DFT code's by a mean 0.004 eV (0.6% of their mean size), and by at most 0.03."], "outcome": "The top is a saddle that was converged on DFT's forces, with a negative curvature along its mode. DFT relaxations from its two sides gave the structures before and after it. Those could stop at 0.05 eV/Å, so either may be a shelf and no true minimum.", "top_above_the_reactants_eV": {"rev-vdW-DF2": 0.55, "r²SCAN+rVV10": 0.58, "optB88-vdW": 0.63, "RPBE": 0.66, "range": "0.11 eV, 18% of their mean size (0.08 eV without RPBE)"}, "reaction_energy_eV": {"rev-vdW-DF2": -1.05, "r²SCAN+rVV10": -1.13, "optB88-vdW": -1.05, "RPBE": -1.01, "range": "0.12 eV, 11% of their mean size (0.08 eV without RPBE)", "signs": "agree"}, "rates": {"about": "By transition-state theory, at kT/h over the highest in free energy of the top and the two sides, with no tunnelling, diffusion or count of equivalent paths. Where two fragments meet, a constant is per site, and is to be multiplied by both coverages. The adsorbate's atoms vibrate harmonically on a rigid slab, with imaginary modes and those under 50 cm⁻¹ raised to that, which understates the entropy of what is loosely bound.", "°C": [200, 300, 400], "forward": {"rev-vdW-DF2_zero_point_change_to_the_top_eV": -0.18, "rev-vdW-DF2_prefactor_over_the_top_at_300_°C_per_s": "4.6e+12", "log10_rate_constant_per_s": {"rev-vdW-DF2": [8.7, 9.4, 10.0], "r²SCAN+rVV10": [8.4, 9.2, 9.7], "optB88-vdW": [7.8, 8.7, 9.3], "RPBE": [7.5, 8.5, 9.1], "range": [1.2, 0.9, 0.9], "range_without_RPBE": [0.9, 0.7, 0.7]}}, "backward": {"rev-vdW-DF2_zero_point_change_to_the_top_eV": -0.07, "rev-vdW-DF2_prefactor_over_the_top_at_300_°C_per_s": "1.4e+13", "log10_rate_constant_per_s": {"rev-vdW-DF2": [-3.2, -0.3, 1.8], "r²SCAN+rVV10": [-4.3, -1.2, 1.0], "optB88-vdW": [-4.1, -1.0, 1.1], "RPBE": [-3.9, -0.9, 1.3], "range": [1.1, 0.9, 0.8], "range_without_RPBE": [1.1, 0.9, 0.8]}}}, "in_rev-vdW-DF2": {"apart": {"MoO(OH)Br2*": "Mo to 5 Mo; Br to 3 Mo; Br to 2 Mo; O to 1 Mo; O to 2 Mo", "MoO2Br2*": "Mo to 6 Mo; Br to 3 Mo; Br to 1 Mo; O to 2 Mo (×2)", "H*": "H to 2 Mo"}, "along_the_path": {"before": {"eV_against_the_top_on_the_structures_mesh": -0.34, "parting_O4–H5_Å": 1.0, "bonded": "Mo to 6 Mo; Br to 3 Mo; Br to 1 Mo; O to 1 Mo; O to 2 Mo"}, "top": {"eV_against_the_top_on_the_structures_mesh": 0.0, "parting_O4–H5_Å": 1.29, "bonded": "Mo to 6 Mo; Br to 3 Mo; Br to 1 Mo; O to 2 Mo (×2); H to 1 Mo"}, "after": {"eV_against_the_top_on_the_structures_mesh": -1.49, "parting_O4–H5_Å": 3.71, "bonded": "Mo to 6 Mo; Br to 3 Mo; Br to 1 Mo; O to 2 Mo (×2); H to 3 Mo"}}, "at_the_top": {"bonds_to_the_slab_Å": {"Mo1–Mo(s)": [2.62, 2.69, 2.75, 2.98, 3.25, 3.31], "Br2–Mo(s)": [2.68, 2.81, 2.96], "Br3–Mo(s)": [2.67], "O4–Mo(s)": [2.17, 2.27], "H5–Mo(s)": [2.08], "O6–Mo(s)": [1.97, 2.1]}, "own_bonds_Å": {"Mo1–Br2": 2.81, "Mo1–Br3": 2.59, "Mo1–O4": 2.11, "Mo1–O6": 2.08}, "bader_charge_e": -2.09, "bader_charges_e": {"Mo1": 0.91, "Br2": -0.5, "Br3": -0.51, "O4": -1.06, "H5": 0.13, "O6": -1.06}, "work_function_eV": {"clean": 4.45, "with_it": 4.56}, "d_band_centre_of_the_bonded_atoms_when_clean_eV": -0.19, "largest_move_of_a_slab_atom_Å": 0.18, "wavenumbers_cm-1": "1393i 50 67 68 93 117 135 144 160 215 242 289 325 414 436 517 749 1052", "structure_Å": "Mo1 0.00 0.00 0.96; Br2 2.70 0.30 1.65; Br3 -0.69 2.29 1.95; O4 0.65 -2.00 1.18; H5 1.68 -2.11 0.41; O6 -1.85 -0.77 1.53; Mo(s) -1.19 0.51 -1.46; Mo(s) 0.82 -1.35 -1.56; Mo(s) -0.21 2.91 -0.59; Mo(s) 1.77 1.09 -0.73; Mo(s) -1.22 -2.14 0.07; Mo(s) -3.15 -0.22 0.16; Mo(s) 3.81 -0.82 -0.68; Mo(s) 4.81 1.56 -0.01; Mo(s) 0.81 -3.96 0.05"}}, "run_times": ["a search for a fragment's poses with the learned potential PET-MAD (72 atoms): 526 s on 16 vCPUs (Intel Xeon).", "a search for a step's saddles with the learned potential PET-MAD (72 atoms): 870 s on 16 vCPUs (Intel Xeon).", "rev-vdW-DF2 search for a saddle and its ends in our DFT code, with the learned potential PET-MAD choosing the steps (72 atoms): 936 s on 16 vCPUs (AMD EPYC).", "rev-vdW-DF2 relaxation of a slab in our DFT code (66 atoms): 29 s on 16 vCPUs (AMD EPYC).", "rev-vdW-DF2 single point on a slab in our DFT code, with a search for lower electronic states, 3 runs (66 to 72 atoms): 16 to 612 s each on 16 vCPUs (AMD EPYC, Intel Xeon).", "r²SCAN+rVV10 single point on a slab in our DFT code, with a search for lower electronic states, 2 runs (66 to 72 atoms): 117 to 326 s each on 16 vCPUs (AMD EPYC).", "optB88-vdW single point on a slab in our DFT code, with a search for lower electronic states, 2 runs (66 to 72 atoms): 36 to 311 s each on 16 vCPUs (AMD EPYC, Intel Xeon).", "RPBE single point on a slab in our DFT code, with a search for lower electronic states, 2 runs (66 to 72 atoms): 34 to 48 s each on 16 vCPUs (AMD EPYC).", "searches for saddles and their ends with a learned potential, and not DFT (72 atoms): 19 s on one shared H100.", "rev-vdW-DF2 force constants of an adsorbate by finite differences in our DFT code (72 atoms): 578 s on 16 vCPUs (Intel Xeon)."]}